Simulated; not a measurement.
{"formula": "Ba2BiCmO6", "space_group": "P2_1/c", "property": "lattice thermal conductivity", "of": {"temperature_K": 600}, "method": {"name": "the phonons' Boltzmann equation with three-phonon, four-phonon and isotope scattering but none by spins, and wave-like tunnelling between branches, on forces from r²SCAN", "program": "The DFT code, phono3py 4.13 and FourPhonon 1.3, with our own scripts for the force constants", "known_error": "In our tests near 300 K, some in PBEsol, crystals that were too anharmonic for this method or had imaginary modes came out at 0.3 to 4 times the measured value."}, "notes": ["The crystal is taken as perfectly ordered, and any mixing of its elements on one kind of site, as in a solid solution, would usually lower the conductivity, and greatly if their masses differ widely.", "An element's sites are numbered in the order in which the structure lists them.", "Cm is taken as one isotope, and the defects that radioactive decay leaves in a real crystal, which lower its conductivity, are left out.", "Wavevectors q are in the reciprocal axes of the conventional cell.", "The vibrations are calculated without spin–orbit coupling, which can shift them with such heavy atoms.", "We haven't tested the vibrations of any compound of Np, Pu, Am or Cm against measurement.", "The remaining notes are on the crystal's structure and ground state.", "Nearly all the compounds of Cm from which the hull is built are copies of like elements' compounds, so a missing competing phase is likelier than usual.", "The ground state's band edges weren't searched for again with spin–orbit coupling, so its gap with that may be too wide. The ground state's two gaps alone don't show whether spin–orbit coupling has inverted the bands.", "With spin–orbit coupling a gap in r²SCAN is usually too narrow, unless the bands are inverted, so it needn't be nearer the real one than the gap without.", "r²SCAN can choose the wrong magnetic order, or give one to a crystal that really has none."], "caution": "Some of these results are doubtful; see the notes after them.", "values": {"conductivity_W_per_m_K": null}, "structure": {"cell": {"a": 6.189, "b": 6.148, "c": 10.637, "beta": 125.28}, "sites": [["Ba", "4e", 0.2435, 0.0096, 0.7488], ["Bi", "2a", 0, 0, 0], ["Cm", "2d", 0.5, 0, 0.5], ["O", "4e", 0.1895, 0.2453, 0.464], ["O", "4e", 0.2155, 0.7285, 0.4641], ["O", "4e", 0.3058, 0.006, 0.2392]], "relaxed_in": "r²SCAN", "starting_structure": "a guess, made by putting other elements into another crystal's structure, with its cell estimated from like compounds, by learned potentials and a fit to DFT's volumes"}, "ground_state": {"method": "r²SCAN", "program": "dft", "energy_above_hull_meV_per_atom": 0, "magnetic_order": "antiferromagnetic"}, "notes_on_the_results": {"notes": ["The conductivity isn't settled, since at 600 K the calculated widths of its phonons are on average 10.0% of their frequencies, and we trust this perturbation theory only up to 8%. The fitted force constants give no imaginary phonon.", "The solution itself came to 0.98 W/(m K), as a mean over directions. That and the figures below may be far off, and count as no values. In our tests, crystals that were too anharmonic mostly came out at 0.4 to 0.9 times their measured conductivities, but CuI at 4 times. The force constants were fitted to the forces in 36 randomly displaced supercells, with Born charges found by perturbation theory with PBEsol+U, on the crystal as relaxed in that, with a U of 4 eV on Cm.", "By direction, the solution came to 1.06 W/(m K) along a, 1.02 along b and 0.92 along c, and its principal values are 0.87, 1.02 and 1.06. The lowest lies 3° from the normal to a and b.", "The forces are those of the antiferromagnetic state that was calculated, at 0 K. Its spins then have less symmetry than the crystal, so the fit averages the force constants over their domains, and misses the harmonic forces by 0.6%. Heat that the spins carry is left out, and so is their scattering of phonons. That scattering would lower the lattice's part, above all where the spins are disordered. In our test at 300 K, MnF₂, MnO and MnTe, and NiO and Fe₂O₃ with a U, came out at 0.7 to 1.4 times their measured conductivities, but Cr₂O₃ at 3.4 times.", "The heat capacity is 2.41 MJ/(m³ K). In displacements as large as classical thermal motion's, the cubic forces are 24% of the harmonic ones. The strongest bonds set that figure, which says little of a loosely held atom. Over all the modes, most of which carry little heat, the phonons' widths are on average 10.0% of their frequencies. Four-phonon collisions make 29% of the scattering of those that carry the heat.", "Half of the heat is carried by phonons below 66 cm⁻¹, and nine tenths below 297, in a spectrum that reaches 615 and whose widest gap runs from 372 to 461. Half is carried by free paths of over 1.7 nm, in modes that hold 3.2% of the heat capacity. Half is carried by phonons that are faster than 1.8 km/s, and half by those that live longer than 0.99 ps. These medians follow whichever modes still carry the heat, so more scattering can raise them.", "By frequency, in steps of 50 cm⁻¹ from zero, the shares of the heat are 38, 25, 16, 3, 2, 5, 3, 2, 0 and 4%, with 2% above 500. By branch, counted from the lowest at each wavevector, the first 6 carry 17, 20, 6, 7, 2 and 1%, and the other 54 together 48%.", "These are the 8 modes with the largest shares of the heat on this mesh of 405 wavevectors, each with its number of equivalent wavevectors, its frequency, speed and lifetime, and their joint share: branch 2 at q = (1/9, 1/9, 0), ×4, 25 cm⁻¹, 2.6 km/s, 8.9 ps, 2.3%; branch 3 at q = (0, 1/9, 0), ×2, 29 cm⁻¹, 4.7 km/s, 4.9 ps, 2.1%; branch 1 at q = (1/9, 1/9, −1/5), ×4, 23 cm⁻¹, 2.5 km/s, 6.5 ps, 1.5%; branch 2 at q = (1/9, 1/9, −1/5), ×4, 24 cm⁻¹, 2.6 km/s, 5.5 ps, 1.4%; branch 4 at q = (0, 0, 1/5), ×2, 39 cm⁻¹, 4.5 km/s, 2.7 ps, 1.3%; branch 2 at q = (0, 1/9, 0), ×2, 15 cm⁻¹, 2.6 km/s, 9.2 ps, 1.2%; branch 1 at q = (0, 1/9, 1/5), ×4, 24 cm⁻¹, 2.4 km/s, 4.8 ps, 1.1%; branch 2 at q = (0, 1/9, 1/5), ×4, 28 cm⁻¹, 2.7 km/s, 3.3 ps, 0.9%. The modes nearest Γ also stand for the longer waves that the mesh misses, so their shares, and those of the lowest frequencies, depend on the mesh. The four-phonon rates are sampled at random, so the lifetime and share of a mode that is scattered mostly that way can be far off.", "It would be 26% higher without four-phonon scattering, the same with one isotope of each element, and 1% lower by relaxation times, which treat every collision as resisting the flow. Tunnelling between modes gives 48% of it, or 0.47 W/(m K), which is left out of the shares of the heat above. Our own correction for the longest sound waves, which phono3py's mesh samples poorly, gives 4% of the conductivity. In grains of 100 nm, whose walls scatter every phonon, it is 0.96 W/(m K), or 98% as much. That includes 0.47 W/(m K) of tunnelling, which was calculated again with the walls' scattering added to the modes' widths. Of the heat in those grains, tunnelling aside, half is carried below 72 cm⁻¹ and nine tenths below 302, and the lowest three branches carry 40%. With tunnelling, the conductivity within such a grain is 1.04 W/(m K) along a, 0.99 along b and 0.90 along c. Tunnelling isn't calculated again for the mean values without four-phonon scattering and with one isotope of each element, but is held at 0.47 W/(m K).", "By the fitted force constants, the lowest optical mode at Γ is 29 cm⁻¹, with 54% of its kinetic energy on Ba and 46% on O (23% on O2 and 22% on O1); and the lowest mode of the waves that double the cell, at q = (0, 0, 1/2), is 25 cm⁻¹, moving the atoms mostly along b, with 48% of its kinetic energy on Ba, 34% on O (17% on O2 and 16% on O1) and 12% on Cm. Under 40 cm⁻¹ the fit can be off by tens of cm⁻¹, and can hide a weak instability. A mode can be low because its atoms are heavy, so these shares needn't show which atom is held most loosely.", "At 600 K its phonons are strongly damped. Heat then also shifts their frequencies, which is left out, and can change the value by a third or more.", "A separate calculation of its harmonic spectrum, by frozen waves, found no imaginary mode at its own wavevectors.", "The remaining notes are on the crystal's structure and ground state.", "At its size, the gap in r²SCAN is typically 20 to 40% too narrow, by our tests, and can be under half the real one."]}, "run_times": {"this_property": ["Drawing of randomly displaced supercells: 3 s on 4 vCPUs (AMD EPYC).", "r²SCAN single point, 38 runs (spin-polarised): from 3.2 min (160 atoms, 2 k-points) to 2.7 h (200 atoms, 4 k-points) on 16 vCPUs (Intel Xeon), summing to 16 h.", "r²SCAN single point, 2 runs (200 atoms, 2×2×2 k-mesh, spin-polarised): 19 to 30 min each on 32 vCPUs (Intel Xeon).", "PBEsol+U single point, 2 runs (40 atoms, spin-polarised): 46 s (16 k-points) and 90 s (54 k-points) on 16 vCPUs (Intel Xeon).", "PBEsol+U relaxation (40 atoms, 16 k-points, spin-polarised, 13 steps): 11 min on 16 vCPUs (Intel Xeon).", "PBEsol+U single point with band energies, 2 runs (40 atoms, 54 k-points, spin-polarised): 2.9 min (bands at 33 k-points) and 13 min (bands at 100 k-points) on 16 vCPUs (Intel Xeon).", "PBEsol+U DFPT permittivity and Born charges with their ground state (40 atoms, 36 k-points, 6×6×6 k-mesh for the field's response in a reduced basis, spin-polarised): 13 min on 32 vCPUs (AMD EPYC).", "phono3py and FourPhonon, phonon Boltzmann transport with three-phonon scattering and randomly sampled four-phonon processes, after a fit of force constants to given forces (20 atoms, 405 three-phonon q-points): 6.7 min on 16 vCPUs (AMD EPYC).", "Together these used 305 vCPU-hours."]}}